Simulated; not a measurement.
{"formula": "C12H14O7", "space_group": "P2_1", "property": "refractive index and optical absorption", "method": {"name": "r²SCAN+rVV10 by independent particles, moved to HSE06's gap, without excitons, local fields, phonons or spin–orbit coupling", "program": "dft", "known_error": "In our tests on three crystals of molecules or rare-gas atoms the refractive index was 6 to 9% too high, partly because their relaxed cells are denser than the measured ones."}, "notes": ["The onsets rest on HSE06's gap, which is too narrow in such crystals, and leave out excitons, which lower a real edge and so take back much of that error, or reverse it. In our two tests, that gap lay 0.3 and 0.4 eV above the measured edge of absorption.", "Coordinates of k are in the reciprocal axes of the conventional cell.", "The remaining notes are on the crystal's structure and ground state.", "In a crystal of molecules, the gap in r²SCAN+rVV10 was typically 35 to 45% narrower than by G₀W₀ in our tests."], "structure": {"cell": {"a": 6.542, "b": 10.175, "c": 8.481, "beta": 89.8}, "sites": [["C", "2a", 0.0028, 0, 0.4715], ["C", "2a", 0.0245, 0.4809, 0.8549], ["C", "2a", 0.0949, 0.3729, 0.5898], ["C", "2a", 0.1067, 0.0629, 0.2132], ["C", "2a", 0.1213, 0.9843, 0.6281], ["C", "2a", 0.1343, 0.3757, 0.767], ["C", "2a", 0.2371, 0.1603, 0.1308], ["C", "2a", 0.2644, 0.8348, 0.8087], ["C", "2a", 0.3105, 0.3765, 0.5157], ["C", "2a", 0.3235, 0.5108, 0.434], ["C", "2a", 0.3304, 0.6099, 0.1849], ["C", "2a", 0.3647, 0.3829, 0.7845], ["H", "2a", 0.0085, 0.2866, 0.5554], ["H", "2a", 0.044, 0.4859, 0.9813], ["H", "2a", 0.0933, 0.2799, 0.8168], ["H", "2a", 0.1979, 0.2612, 0.1637], ["H", "2a", 0.1936, 0.8832, 0.9094], ["H", "2a", 0.2241, 0.1481, 0.0037], ["H", "2a", 0.2239, 0.688, 0.218], ["H", "2a", 0.2604, 0.7286, 0.8223], ["H", "2a", 0.3137, 0.5844, 0.0613], ["H", "2a", 0.3447, 0.2954, 0.4362], ["H", "2a", 0.3969, 0.1443, 0.1628], ["H", "2a", 0.4199, 0.8711, 0.7952], ["H", "2a", 0.4672, 0.5627, 0.4562], ["H", "2a", 0.4869, 0.6419, 0.2063], ["O", "2a", 0.1433, 0.0636, 0.3734], ["O", "2a", 0.1486, 0.8598, 0.6667], ["O", "2a", 0.1656, 0.5872, 0.504], ["O", "2a", 0.1838, 0.0778, 0.7018], ["O", "2a", 0.2908, 0.4925, 0.2731], ["O", "2a", 0.4565, 0.3739, 0.6419], ["O", "2a", 0.4615, 0.3919, 0.9043]], "relaxed_in": "r²SCAN+rVV10", "starting_structure": "a measured one from the Crystallography Open Database"}, "values": {"refractive_index_at_long_wavelengths": 1.62, "electronic_permittivity": 2.62, "refractive_index_at_589_nm": 1.64, "refractive_index_at_589_nm_by_polarisation": {"at 30° from a": 1.6, "along b": 1.62, "at 30° from c": 1.68}, "birefringence_at_long_wavelengths": 0.079, "birefringence_at_589_nm": 0.084, "abbe_number": 54, "onset_of_direct_absorption_at_1_per_μm_eV": 5.38, "onset_above_band_gap_eV": 0.0, "onset_of_direct_absorption_at_10_per_μm_eV": 5.42, "direct_absorption_at_589_nm_per_μm": 0, "efficiency_of_an_ideal_solar_cell_0.5_μm_thick_by_direct_absorption_percent": 0.0}, "ground_state": {"method": "r²SCAN+rVV10", "program": "dft", "energy_above_hull_meV_per_atom": 261, "magnetic_order": "none"}, "notes_on_the_results": {"notes": ["Every transition is moved up by 1.11 eV, which makes the least direct gap 5.38 eV, as in HSE06. That is also its band gap.", "The transition across r²SCAN+rVV10's least direct gap, at the zone-boundary point k = (0.5, 0, 0), is weak: its Kane energy 2|p|²/m is 0.15 eV, as a mean over polarisations. That is summed over the 2 transitions within about 0.03 eV of the lowest. The first transition at that point whose mean Kane energy is 1 eV or more lies 0.99 eV higher. But absorption is strong just above that gap, so the transition across the least direct gap doesn't describe the edge.", "The polarisations' onsets lie close together: their spread, from where one reaches 1 per μm to where all do, is 0.01 eV.", "Up to 12 eV, the mean ε₂, smoothed by 0.1 eV, has peaks of 2.6 at 6.6 eV and 2.0 at 7.7 eV.", "The remaining notes are on the crystal's structure and ground state.", "Its volume ends 6% smaller than in the measured structure from which it began. The calculation leaves out thermal and zero-point expansion."]}, "run_times": {"this_property": ["HSE06 single point with band energies (66 atoms, 12 k-points, bands at 6 k-points): 39 s on 16 vCPUs (AMD EPYC).", "r²SCAN+rVV10 single point with independent-particle optics (66 atoms, 36 k-points, 18-point k-mesh for the optics, 250 bands, k·p interpolation between the k-points): 51 s on 16 vCPUs (AMD EPYC).", "r²SCAN+rVV10 single point with independent-particle optics (66 atoms, 36 k-points, 1 k-point for the optics, 95 empty bands): 57 s on 16 vCPUs (Intel Xeon).", "Together these used 39 vCPU-minutes."]}}